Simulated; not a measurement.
{"material": "RhSn4", "space_group": "I4_1/acd (142)", "method": "Plane-wave PAW DFT in our DFT code, on a perfect, fully ordered crystal, which may really be disordered, or stable only at another pressure or temperature. The main method, r²SCAN, relaxed it at 0 K within its space group, and searched its primitive cell for a lower electronic or magnetic state. Its Fermi surface is in r²SCAN, PBEsol, LAK (the meta-GGA of Lebeda, Aschebrock and Kümmel), HSE06 and r²SCAN with spin–orbit coupling, all from that structure and any moments, with no further search. Spin–orbit coupling is left out unless it's named. The interpolated bands were cut into sheets at a row of energies, for a thermal mean at 295 K, and Chambers's formula was summed over the electrons' semiclassical orbits on them, without magnetic breakdown. Except in any section on phonons, the scattering isn't calculated. Every state is assumed to have either the same mean free path λ or the same relaxation time, whose size then cancels from the weak-field Hall coefficient. In r²SCAN, PBEsol, LAK, HSE06 and r²SCAN with spin–orbit coupling the sheets are the program's coarser ones, since the run with the usual ones failed. The Hall tensors for assumed scattering in r²SCAN, PBEsol, LAK, HSE06 and r²SCAN with spin–orbit coupling, at 295 K, and any bands' parts of them, come instead from further runs, in which our own code summed the weak-field limit of Chambers's formula over the sheets' triangles, with no orbits. Those sheets were cut at the usual accuracy.", "definitions": "The Hall tensor R is that of E = (R B) × J, and is negative for electrons. Its mean is a third of its trace. The Hall density is 1/|eR|, from that mean, and counts the carriers only for a single round pocket. ρλ is the resistivity times an equal path, and its mean is that of the mean conductivity. The Hall mobility is the size of the mean R over the mean resistivity, so in an anisotropic metal it mixes directions. It's left out where the anisotropy is extreme, or puts it above the mobility for every choice of axes. The ballistic conductance is per area of the named plane. x lies along a, y in the plane of a and b, and z at right angles to both.", "tests": "Our tests, as shares of a Hall tensor's largest component (or of 0.5e-10 m³/C, if that is more), for assumed scattering: in the main method, finer meshes and sheets moved about 4,000 metals' tensors at 0 K by a median 0.3%, about one in 100 by over 10%, and the worst by 56%. Our own sum over the triangles stands in for the orbits where the usual sheets failed, where ρλ differs over tenfold between directions, or where the tensors at 0 and 295 K lie very far apart. In PBEsol, VASP with BoltzTraP2 repeated 131 cells of up to 8 atoms within a median 2.5% for equal paths and 5% for equal times, though a tenth were over about 20% off, and the worst 73%. The finer settings moved the mean transverse magnetoresistance at 100 T nm by a median 0.3% of itself and up to 20%, where it's over 0.001%. HSE06's k-mesh is twice as coarse as the others', and neither it nor the phonons' meshes were tested.", "lab_check": "Our Hall coefficients missed their lab check, which was fixed beforehand for equal paths. In 15 nonmagnetic compounds at room temperature, two of them silicides and none an aluminide, the main method's differed from the measured ones by a median 59%, with one sign wrong, and 5 of 14 elements' signs were wrong too. For equal times the compounds' differed by 57%, with no sign wrong. With the phonons' own scattering they differed by 39%, with no sign wrong, in the 14 that gave a value. Most of the measurements are of films or were read off figures, and three doubtful ones were left out. Other studies of three of our worst misses, which we looked for only afterwards, differ from those used by up to tenfold and lie nearer to ours, so these figures may overstate our errors up to twofold.", "series": ["The Rh–Sn system: Hall coefficients"], "doubts": ["Some of these results are doubtful; see the notes after them."], "with_the_phonons'_scattering": "Its phonons weren't calculated, so its stability is unchecked too.", "Hall_coefficient_at_295_K_for_assumed_scattering_1e-10_m3_C": {"r²SCAN": {"equal_mean_free_paths": {"field along a": 2.37, "field along c": -2.07, "mean": 0.89}, "equal_relaxation_times": {"field along a": 5.89, "field along c": 1.08, "mean": 4.29}}, "PBEsol": {"equal_mean_free_paths": {"field along a": 2.35, "field along c": -0.038, "mean": 1.55}, "equal_relaxation_times": {"field along a": 4.7, "field along c": -1.73, "mean": 2.55}}, "LAK": {"equal_mean_free_paths": {"field along a": 2.57, "field along c": -2.66, "mean": 0.825}, "equal_relaxation_times": {"field along a": 6.19, "field along c": 3.15, "mean": 5.17}}, "HSE06": {"equal_mean_free_paths": {"field along a": 2.5, "field along c": -2.39, "mean": 0.87}, "equal_relaxation_times": {"field along a": 5.59, "field along c": 2.4, "mean": 4.53}}, "r²SCAN with spin–orbit coupling": {"equal_mean_free_paths": {"field along a": 1.88, "field along c": -3.04, "mean": 0.242}, "equal_relaxation_times": {"field along a": 5.98, "field along c": 0.678, "mean": 4.21}}}, "its_mean_for_equal_paths": {"sign": "All 5 methods with a value have it positive, though they share that assumption.", "range_across_methods_1e-10_m3_C": 1.31, "as_percent_of_their_mean_size": 150.0}, "from_that_mean": {"r²SCAN": {"sign": "as of holes", "Hall_density_1e22_per_cm3": 7.01, "Hall_density_per_atom": 1.63, "Hall_mobility_for_each_nm_of_path_cm2_V_s": 0.401}, "PBEsol": {"sign": "as of holes", "Hall_density_1e22_per_cm3": 4.03, "Hall_density_per_atom": 0.935, "Hall_mobility_for_each_nm_of_path_cm2_V_s": 0.737}, "LAK": {"sign": "as of holes", "Hall_density_1e22_per_cm3": 7.57, "Hall_density_per_atom": 1.76, "Hall_mobility_for_each_nm_of_path_cm2_V_s": 0.354}, "HSE06": {"sign": "as of holes", "Hall_density_1e22_per_cm3": 7.18, "Hall_density_per_atom": 1.67, "Hall_mobility_for_each_nm_of_path_cm2_V_s": 0.383}}, "by_band_in_r²SCAN_for_equal_paths": {"about": "The bands near the Fermi level, upwards in energy, but for those with next to no part. Two that a screw axis sticks together on a face of the zone count as one.", "bands": [{"percent_of_the_conductivity": 9.4, "part_of_the_mean_Hall_coefficient_1e-10_m3_C": 2.77}, {"percent_of_the_conductivity": 35.5, "part_of_the_mean_Hall_coefficient_1e-10_m3_C": 5.25}, {"percent_of_the_conductivity": 38.0, "part_of_the_mean_Hall_coefficient_1e-10_m3_C": -3.08}, {"percent_of_the_conductivity": 17.1, "part_of_the_mean_Hall_coefficient_1e-10_m3_C": -4.05}]}, "magnetoresistance": {"about": "The rise of the resistivity in a field, in % and to no finer than 0.001, for equal paths. It depends only on the field times the path. A mean is over fields and currents along x, y and z. These values have no lab check.", "transverse_mean": {"r²SCAN": {"100 T nm": 7.1, "1000 T nm": 100.0}, "PBEsol": {"100 T nm": 8.1, "1000 T nm": 120.0}, "LAK": {"100 T nm": 5.4, "1000 T nm": 95.0}, "HSE06": {"100 T nm": 6.2, "1000 T nm": 93.0}, "r²SCAN with spin–orbit coupling": {"100 T nm": 5.7, "1000 T nm": 96.0}}, "longitudinal_mean": {"r²SCAN": {"100 T nm": 2.8, "1000 T nm": 32.0}, "PBEsol": {"100 T nm": 3.3, "1000 T nm": 37.0}, "LAK": {"100 T nm": 2.2, "1000 T nm": 26.0}, "HSE06": {"100 T nm": 2.4, "1000 T nm": 29.0}, "r²SCAN with spin–orbit coupling": {"100 T nm": 2.2, "1000 T nm": 29.0}}, "in_r²SCAN_at_100_T_nm": {"field along x": {"current along x": 2.3, "current along y": 5.4, "current along z": 8.4}, "field along y": {"current along x": 5.4, "current along y": 2.3, "current along z": 8.4}, "field along z": {"current along x": 7.5, "current along y": 7.5, "current along z": 3.7}}}, "Fermi_surface": {"r²SCAN": {"rho_lambda_1e-16_ohm_m2": {"along a": 20.7, "along c": 26.1, "mean": 22.2}, "mean_speed_1e5_m_s": 6.9, "ballistic_conductance_1e15_S_m2": {"(001)": 0.284, "(100)": 0.335, "(110)": 0.352, "(101)": 0.341, "(111)": 0.353}}, "PBEsol": {"rho_lambda_1e-16_ohm_m2": {"along a": 20.3, "along c": 22.7, "mean": 21.0}, "mean_speed_1e5_m_s": 6.39, "ballistic_conductance_1e15_S_m2": {"(001)": 0.318, "(100)": 0.348, "(110)": 0.361, "(101)": 0.355, "(111)": 0.364}}, "LAK": {"rho_lambda_1e-16_ohm_m2": {"along a": 20.3, "along c": 33.2, "mean": 23.3}, "mean_speed_1e5_m_s": 7.46, "ballistic_conductance_1e15_S_m2": {"(001)": 0.238, "(100)": 0.333, "(110)": 0.351, "(101)": 0.335, "(111)": 0.351}}, "HSE06": {"rho_lambda_1e-16_ohm_m2": {"along a": 20.8, "along c": 28.0, "mean": 22.7}, "mean_speed_1e5_m_s": 7.88, "ballistic_conductance_1e15_S_m2": {"(001)": 0.27, "(100)": 0.33, "(110)": 0.349, "(101)": 0.335, "(111)": 0.35}}, "r²SCAN with spin–orbit coupling": {"rho_lambda_1e-16_ohm_m2": {"along a": 22.1, "along c": 27.9, "mean": 23.7}, "mean_speed_1e5_m_s": 6.46, "ballistic_conductance_1e15_S_m2": {"(001)": 0.265, "(100)": 0.315, "(110)": 0.327, "(101)": 0.32, "(111)": 0.329}}}, "at_0_K": {"Hall_coefficient_1e-10_m3_C": {"r²SCAN": {"equal_mean_free_paths": {"field along a": 0.843, "field along c": -4.64, "mean": -0.985}, "equal_relaxation_times": {"field along a": 5.78, "field along c": 0.042, "mean": 3.87}}}, "largest_change_of_a_component_with_finer_meshes_and_sheets_in_r²SCAN": {"equal_mean_free_paths": {"1e-10_m3_C": 0.022, "percent_of_the_largest_component": 0.5}, "equal_relaxation_times": {"1e-10_m3_C": 0.025, "percent_of_the_largest_component": 0.4}}}, "copper_calculated_likewise": {"Hall_coefficient_at_295_K_1e-10_m3_C": {"with_the_phonons'_scattering": {"r²SCAN": -0.399, "PBEsol": -0.389, "RPBE": -0.477}, "equal_mean_free_paths": {"r²SCAN": -0.357, "PBEsol": -0.358, "LAK": -0.35, "HSE06": -0.375}, "equal_relaxation_times": {"r²SCAN": -0.452, "PBEsol": -0.453, "LAK": -0.444, "HSE06": -0.472}}, "transverse_magnetoresistance_at_100_T_nm_percent": {"r²SCAN": 0.027, "PBEsol": 0.027, "LAK": 0.027, "HSE06": 0.028}}, "structure_in_r²SCAN": {"conventional_cell": {"lengths_A": [6.3236, 6.3236, 23.2335], "angles_deg": [90.0, 90.0, 90.0]}, "primitive_vectors_A": [[-3.1618, 3.1618, 11.6168], [3.1618, -3.1618, 11.6168], [3.1618, 3.1618, -11.6168]], "fractional_sites": [["Rh", 0.25, 0.25, 0.0], ["Rh", 0.0, 0.5, 0.5], ["Rh", 0.5, 0.0, 0.5], ["Rh", 0.75, 0.75, 0.0], ["Sn", 0.3848, 0.7429, 0.0009], ["Sn", 0.742, 0.3838, 0.9991], ["Sn", 0.4929, 0.992, 0.8581], ["Sn", 0.1338, 0.6348, 0.1419], ["Sn", 0.508, 0.0071, 0.1419], ["Sn", 0.8652, 0.3662, 0.8581], ["Sn", 0.1162, 0.758, 0.0009], ["Sn", 0.7571, 0.1152, 0.9991], ["Sn", 0.3652, 0.5071, 0.4991], ["Sn", 0.008, 0.8662, 0.5009], ["Sn", 0.2571, 0.258, 0.6419], ["Sn", 0.6162, 0.6152, 0.3581], ["Sn", 0.242, 0.2429, 0.3581], ["Sn", 0.8848, 0.8838, 0.6419], ["Sn", 0.6338, 0.492, 0.4991], ["Sn", 0.9929, 0.1348, 0.5009]]}, "notes_on_the_results": {"doubts": ["In HSE06 the program warned of a possible lower state, with a gap or unpaired spins, though true metals can get that warning too. None was searched for.", "For a field along at least one axis, the Hall coefficient's sign depends on the scattering.", "In r²SCAN its bands' parts of the mean Hall coefficient for equal paths nearly cancel, so unequal scattering could change even its sign."]}, "run_times": ["relaxation of the crystal in our DFT code, with no result as it ran out of memory: 602 s on 32 vCPUs (AMD EPYC).", "r²SCAN relaxation of the crystal, with a search for lower electronic states, in our DFT code (20 atoms): 109 s on one H100.", "r²SCAN Fermi sheets at 295 K, with their orbits in a magnetic field, in our DFT code, in which at least one calculation stopped for want of memory: 624 s on 16 vCPUs (Intel Xeon).", "r²SCAN Fermi sheets at 295 K, with their orbits in a magnetic field, in our DFT code (20 atoms): 328 s on 16 vCPUs (AMD EPYC).", "r²SCAN Fermi sheets at 0 K, with their orbits in a magnetic field, in our DFT code, 2 runs (20 atoms): 232 to 344 s each on 16 vCPUs (AMD EPYC 9755, Intel Xeon).", "PBEsol Fermi sheets at 295 K, with their orbits in a magnetic field, in our DFT code, in which at least one calculation stopped for want of memory: 439 s on 16 vCPUs (AMD EPYC 9755).", "PBEsol Fermi sheets at 295 K, with their orbits in a magnetic field, in our DFT code (20 atoms): 541 s on 16 vCPUs (Intel Xeon).", "LAK Fermi sheets at 295 K, with their orbits in a magnetic field, in our DFT code, in which at least one calculation stopped for want of memory: 231 s on 16 vCPUs (AMD EPYC).", "LAK Fermi sheets at 295 K, with their orbits in a magnetic field, in our DFT code (20 atoms): 343 s on 16 vCPUs (AMD EPYC 9755).", "HSE06 Fermi sheets at 295 K, with their orbits in a magnetic field, in our DFT code, in which at least one calculation stopped for want of memory: 1,420 s on 16 vCPUs (AMD EPYC 9755).", "HSE06 Fermi sheets at 295 K, with their orbits in a magnetic field, in our DFT code (20 atoms): 622 s on 16 vCPUs (AMD EPYC 9755).", "r²SCAN with spin–orbit coupling Fermi sheets at 295 K, with their orbits in a magnetic field, in our DFT code, in which at least one calculation stopped for want of memory, 2 runs: 373 to 1,936 s each on 16 vCPUs (Intel Xeon).", "r²SCAN with spin–orbit coupling Fermi sheets at 295 K, with their orbits in a magnetic field, in our DFT code (20 atoms): 153 s on 32 vCPUs (AMD EPYC).", "r²SCAN Fermi sheets at 295 K, for the sum over their triangles, in our DFT code, in which at least one calculation stopped for want of memory: 223 s on 16 vCPUs (Intel Xeon).", "r²SCAN Fermi sheets at 295 K, for the sum over their triangles, in our DFT code (20 atoms): 784 s on 32 vCPUs (AMD EPYC).", "PBEsol Fermi sheets at 295 K, for the sum over their triangles, in our DFT code, in which at least one calculation stopped for want of memory: 136 s on 16 vCPUs (AMD EPYC).", "PBEsol Fermi sheets at 295 K, for the sum over their triangles, in our DFT code (20 atoms): 1,898 s on 32 vCPUs (AMD EPYC).", "LAK Fermi sheets at 295 K, for the sum over their triangles, in our DFT code, in which at least one calculation stopped for want of memory: 176 s on 16 vCPUs (AMD EPYC 9755).", "LAK Fermi sheets at 295 K, for the sum over their triangles, in our DFT code (20 atoms): 853 s on 32 vCPUs (Intel Xeon).", "HSE06 Fermi sheets at 295 K, for the sum over their triangles, in our DFT code, in which at least one calculation stopped for want of memory: 476 s on 16 vCPUs (AMD EPYC).", "HSE06 Fermi sheets at 295 K, for the sum over their triangles, in our DFT code (20 atoms): 7,571 s on 32 vCPUs (Intel Xeon).", "r²SCAN with spin–orbit coupling Fermi sheets at 295 K, for the sum over their triangles, in our DFT code, in which at least one calculation stopped for want of memory: 344 s on 16 vCPUs (Intel Xeon).", "r²SCAN with spin–orbit coupling Fermi sheets at 295 K, for the sum over their triangles, in our DFT code, in which at least one calculation stopped for want of memory: 232 s on 32 vCPUs (AMD EPYC).", "r²SCAN with spin–orbit coupling Fermi sheets at 295 K, for the sum over their triangles, in our DFT code (20 atoms): 1,966 s on 32 vCPUs (AMD EPYC)."]}